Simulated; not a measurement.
{"formula": "Tl2UCl6", "space_group": "P2_1/c", "property": "refractive index and optical absorption", "method": {"name": "r²SCAN+U by independent particles, moved to HSE06's gap, without excitons, local fields, phonons or spin–orbit coupling", "program": "dft", "known_error": "We have no test on magnets, and in our tests on 54 other crystals with direct gaps over 1.2 eV, it missed the refractive index measured below the gap by 3% on average."}, "notes": ["In a magnet one shift for all transitions is crude, and those within an ion's own shell, which colour many such crystals, are missing. With Tl and uranium, spin–orbit coupling could lower the edge by anything from almost nothing to about 1.2 eV, and no value from this spectrum is corrected for that. If p, d or f levels of Tl and uranium form a band edge, spin–orbit coupling mixes them, which can brighten a weak or forbidden transition, though not one that parity forbids, and can shrink the spread between polarisations. r²SCAN+U misplaces the f levels of uranium, so the transitions from or to them are unreliable.", "Spin–orbit coupling, which is left out, splits a partly filled f shell, and may change the gap and this spectrum markedly.", "The onsets share the error of HSE06's gap. We have no test on such magnets, and in our tests on four magnetic dioxides of actinides HSE06 missed the measured gap by 0.3 eV on average.", "Coordinates of k are in the reciprocal axes of the conventional cell.", "The remaining notes are on the crystal's structure and ground state.", "The ground state's moments on uranium are the spins alone, without the orbital moments that spin–orbit coupling brings. The real moments on uranium, and their order, may be quite different, or they may vanish.", "In our tests on UO₂, CeO₂ and CeF₃, the gap in r²SCAN+U was about 1 to 3 eV too narrow (against the measured gaps in Chen and Kaltsoyannis, J. Phys. Chem. C 126, 11426, 2022; Lukens et al., Chemical Science, 2023; and Itoh et al., Journal of Luminescence, 2009).", "With spin–orbit coupling a gap in r²SCAN+U is usually too narrow, so it needn't be nearer the real one than the gap without.", "r²SCAN+U can choose the wrong magnetic order, or give one to a crystal that really has none."], "caution": "The crystal's structure or ground state is in some doubt; see the notes after the results.", "values": {"refractive_index_at_long_wavelengths": 1.81, "electronic_permittivity": 3.29, "refractive_index_at_589_nm": 1.85, "refractive_index_at_589_nm_by_polarisation": {"at 26° from a": 1.84, "at 60° from c": 1.85, "along b": 1.86}, "birefringence_at_long_wavelengths": 0.011, "birefringence_at_589_nm": 0.013, "abbe_number": 31, "onset_of_direct_absorption_at_1_per_μm_eV": 4.5, "onset_above_band_gap_eV": 1.23, "onset_of_direct_absorption_at_10_per_μm_eV": 5.12, "direct_absorption_at_589_nm_per_μm": 0, "efficiency_of_an_ideal_solar_cell_0.5_μm_thick_by_direct_absorption_percent": 0.2}, "structure": {"cell": {"a": 7.23, "b": 8.298, "c": 11.957, "beta": 123.55}, "sites": [["Tl", "4e", 0.2782, 0.0889, 0.7463], ["U", "2a", 0, 0, 0], ["Cl", "4e", 0.143, 0.0364, 0.2538], ["Cl", "4e", 0.2225, 0.7282, 0.0547], ["Cl", "4e", 0.3494, 0.16, 0.0407]], "relaxed_in": "r²SCAN+U (U = 1 eV on uranium)", "starting_structure": "a calculated one from the Alexandria database"}, "ground_state": {"method": "r²SCAN+U", "program": "dft", "energy_above_hull_meV_per_atom": 0, "magnetic_order": "ferromagnetic", "kind_of_order_is_decided_in_this_method": false}, "notes_on_the_results": {"notes": ["Every transition is moved up by 1.37 eV, which makes the least direct gap 3.28 eV, as in HSE06. That is also its band gap, to within 0.02 eV.", "The transition across r²SCAN+U's least direct gap, at the zone-boundary point k = (0.5, 0, 0), is forbidden or nearly so: its Kane energy 2|p|²/m is under 0.01 eV. No transition at that point up to 3.0 eV higher has a mean Kane energy of 1 eV.", "Direct absorption that is under 1 per μm, but can still matter in a thick piece, begins at the least direct gap of 3.28 eV.", "Some polarisation reaches 1 per μm at 4.47 eV, and at 4.61 eV all of them do, a spread of 0.15 eV. The first polarisation lies at 48° from a and the last at 7° from c, 69° apart. In between, the strongest absorption falls back to 1.9 per μm, at 4.61 eV.", "Up to 10 eV, the mean ε₂, smoothed by 0.1 eV, has peaks of 1.5 at 5.7 eV, 3.8 at 6.8 eV and 7.7 at 7.9 eV.", "The remaining notes are on the crystal's structure and ground state.", "The magnetic order is undecided, since the lowest states are too close to rank with confidence. The spins lie 7.2 Å or more apart and hardly couple, so they would be paramagnetic at all but the lowest temperatures."]}, "run_times": {"this_property": ["HSE06 single point with band energies (18 atoms, 12 k-points, bands at 6 k-points, spin-polarised): 18 min on 16 vCPUs (Intel Xeon).", "HSE06 single point with band energies (18 atoms, 12 k-points, bands at 6 k-points, spin-polarised): 13 min on 32 vCPUs (AMD EPYC).", "PBEsol+U single point, 2 runs (18 atoms, 4 k-points, spin-polarised): 21 s to 5.8 min each on 4 vCPUs (Intel Xeon).", "PBEsol+U search for the lowest filling of the orbitals (18 atoms, 4 k-points, spin-polarised, light settings): 6.7 min on 4 vCPUs (Intel Xeon).", "r²SCAN+U single point with independent-particle optics, 2 runs (18 atoms, 72 k-points, spin-polarised): 2.6 min (1 k-point for the optics, 60 empty bands) and 35 min (127 empty bands, k·p interpolation between the k-points) on 16 vCPUs (Intel Xeon).", "Together these used 22 vCPU-hours."]}}